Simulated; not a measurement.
{"formula": "BaSr4Au2O8", "space_group": "I4/mmm", "property": "point defect", "of": {"defect": "N on O's site"}, "method": {"name": "DD-RSH-CAM supercell at one k-point, with the atoms held where r²SCAN left them after a search in PBEsol, and corrected for its size", "program": "VASP 6.6.1, with our DFT code for the band gap and the permittivities, and pydefect 0.10.1 for the correction", "known_error": "Four deep acceptors' levels were 0.4 to 1.2 eV deeper than measured."}, "notes": ["Charges from +1 to −1 were calculated, in a supercell of 60 atoms whose images lie 10.7 Å apart. There, at one mean-value k-point, away from Γ, VASP relaxed nine defect structures with PBEsol, and then, with r²SCAN, the best at each charge that the defect held. A relaxation stops, often at its first step in the second functional, once it is predicted to gain under 4 meV more in the first or 8 meV in the second, and that gain is counted. One that runs out of steps may have up to 50 meV left. The size correction (after Kumagai and Oba) uses a static permittivity of 12.4 to 13.4 by axis.", "Each charge's spin was chosen at a k-point that splits degenerate levels, and in PBEsol unless another came close there, so a higher one may be the true one. Only the nearest neighbours are listed, so longer bonds may be left out.", "The remaining notes are on the crystal's structure and ground state.", "In our tests on compounds of Rh, Ir, Pd, Pt or Au with oxygen or a halogen, the gap in r²SCAN was typically 30 to 50% narrower than HSE06's, which may itself be too wide."], "caution": "Some of these results are doubtful; see the notes after them.", "values": {"host_band_gap_eV": 4.4, "stable_charges": [1, 0, -1], "transition_levels": [{"charges": "+1/0", "above_valence_band_eV": 2.09, "below_conduction_band_eV": 2.31}, {"charges": "0/-1", "above_valence_band_eV": 3.27, "below_conduction_band_eV": 1.14}]}, "structure": {"cell": {"a": 8.434, "c": 6.584}, "sites": [["Ba", "2a", 0, 0, 0], ["Sr", "8h", 0.2784, 0.2784, 0], ["Au", "4d", 0, 0.5, 0.25], ["O", "16n", 0, 0.2603, 0.2432]], "relaxed_in": "r²SCAN", "starting_structure": "a calculated one, made by putting other elements into a structure from the Materials Project or the Crystallography Open Database and relaxing it with the learned potential PET-OMat"}, "ground_state": {"method": "r²SCAN", "program": "our DFT code", "energy_above_hull_meV_per_atom": 0, "magnetic_order": "none"}, "notes_on_the_results": {"notes": ["VASP then ran DD-RSH-CAM on three of the defect's structures and on the perfect cell, with the atoms held. Those are the states that were stable in r²SCAN or might become so, and the hybrid hasn't tested any other charge. The valence-band top is the perfect cell's highest level, moved by r²SCAN's step from its k-point to the true top, and the gap of 4.4 eV is DD-RSH-CAM's by our DFT code. These values leave out spin–orbit coupling, which narrows the ground state's gap by 0.04 eV. DD-RSH-CAM's share of exact exchange falls from 100% at short range to 23% at long range, which is the inverse of the crystal's electronic permittivity, and is half way between at 0.3 Å. Where a band edge is made of d levels whose shell isn't full, DD-RSH-CAM's gap can be far too wide: by 1 to 3 eV in the monoxides from MnO to NiO (Liu et al., 2020, J. Phys.: Condens. Matter 32, 015502). In our tests it is 0.7 eV too wide in TiO₂, whose shell is empty, and in LiCoO₂, whose cobalt has no moment, it is 6.5 eV where HSE06 gives 4.2.", "As the Fermi level rises through the gap, the defect's charge goes from +1 to 0, then −1. (+1/0) lies 2.09 eV above the valence-band top and 2.31 eV below the conduction-band bottom. (0/−1) lies 3.27 eV above the valence-band top and 1.14 eV below the conduction-band bottom.", "Counting from the valence-band top, the study from r²SCAN's energies, in HSE06's gap of 3.0 eV, has (+1/0) at 1.20 eV; (0/−1) at 2.25 eV. That puts (+1/0) 1.82 eV and (0/−1) 0.77 eV below HSE06's conduction-band bottom.", "At a charge of −1, it has 1 Au at 2.02 Å, 4 Sr at 2.55 to 2.77 Å and 1 Ba at 2.59 Å, where O had 1 Au at 2.02 Å, 4 Sr at 2.54 to 2.85 Å and 1 Ba at 2.72 Å. At a charge of 0, with one unpaired electron and 83% of the atoms' spin on one N, it has 1 Au at 1.97 Å, 4 Sr at 2.64 to 2.82 Å and 1 Ba at 2.74 Å, where O had 1 Au at 2.02 Å, 4 Sr at 2.54 to 2.85 Å and 1 Ba at 2.72 Å. At a charge of +1, with two unpaired electrons and 81% of the atoms' spin on one N, it has 1 Au at 1.91 Å, 4 Sr at 2.74 to 2.92 Å and 1 Ba at 2.90 Å, where O had 1 Au at 2.02 Å, 4 Sr at 2.54 to 2.85 Å and 1 Ba at 2.72 Å.", "At a charge of +1, DD-RSH-CAM leaves a force of 1.0 eV/Å, net of any in the perfect cell, on an atom, so that state might gain up to some tenths of an eV by relaxing."]}, "run_times": {"this_property": ["Our DFT code, r²SCAN DFPT permittivity and Born charges with their ground state (15 atoms, 4×4×4 k-mesh, further k-points of its own for the field's response): 28 s on 16 vCPUs (AMD EPYC).", "Our DFT code, RPA@r²SCAN dielectric matrix at one q-point with its ground state (15 atoms, 3 k-points, 977 empty bands, 150 eV screening cutoff): 17 s on 16 vCPUs (Intel Xeon).", "Our DFT code, DD-RSH-CAM single point (15 atoms, 45 k-points): 27 s on 16 vCPUs (AMD EPYC).", "Our DFT code, DD-RSH-CAM's screened stand-in single point with band energies (15 atoms, 45 k-points, bands at 1 k-point): 37 s on 16 vCPUs (AMD EPYC).", "Our DFT code, r²SCAN single point (15 atoms, 45 k-points): 9 s on 4 vCPUs (Intel Xeon).", "Our DFT code, HSE06 single point with band energies (15 atoms, 45 k-points, bands at 1 k-point): 44 s on 16 vCPUs (AMD EPYC).", "Our DFT code, r²SCAN single point with band energies (15 atoms, 5×5×5 k-mesh, bands at 4 k-points): 12 s on 4 vCPUs (Intel Xeon).", "Our DFT code, r²SCAN DFPT Γ-point phonons, permittivity and Born charges with their ground state (15 atoms, 4×4×4 k-mesh, further k-points of its own for the field's response): 43 s on 16 vCPUs (AMD EPYC).", "pydefect, finite-size charge corrections, 11 runs: 2 to 3 s each on 4 vCPUs (AMD EPYC), summing to 29 s.", "Its runs, timed or not, include those on the perfect crystal, and the semilocal search for the defect's structures."]}}